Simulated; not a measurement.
{"formula": "AgCrS2", "space_group": "R-3m", "property": "magnetic ground state among collinear orders", "method": {"name": "r²SCAN", "program": "dft", "known_error": "On insulators without a U in our tests, it told rightly whether a magnet has a net moment or is an antiferromagnet in 124 of 135, missed measured ordered moments by 0.4 μB on average, and gave an order to 9 of 22 that really have none. Its competing phases and elements may have used one too. Put on one zero, their energies agreed within 0.13 meV per atom in nine of ten, but about one magnetic run in fifty ended in another state."}, "notes": ["The moments are spins alone, and a site's is that within a sphere whose radius is about 0.4 of its atom's shortest bond."], "caution": "Some of these results are doubtful; see the notes after them.", "values": {"magnetic_order": "antiferromagnetic", "kind_of_order_is_decided_in_this_method": true, "net_moment_μB_per_formula_unit": 0.0, "site_moments_μB": {"Cr": [2.75, -2.75], "S": [0.06, -0.06]}, "list_of_orders": [{"order": "the ground state's order (spins opposed in none of the Cr–Cr pairs at 3.53 Å and all at 7.55 Å)", "energy_meV_per_magnetic_atom": -4.0}, {"order": "spins opposed in none of the Cr–Cr pairs at 3.53 Å and half at 7.55 Å", "energy_meV_per_magnetic_atom": -2.1}, {"order": "parallel spins", "energy_meV_per_magnetic_atom": 0}, {"order": "spins opposed in 1/3 of the Cr–Cr pairs at 3.53 Å and 1/6 at 7.55 Å", "energy_meV_per_magnetic_atom": 5.8}]}, "structure": {"cell": {"a": 3.528, "c": 21.802}, "sites": [["Ag", "3a", 0, 0, 0], ["Cr", "3b", 0, 0, 0.5], ["S", "6c", 0, 0, 0.1083]], "relaxed_in": "r²SCAN", "starting_structure": "a calculated one from the Alexandria database"}, "ground_state": {"method": "r²SCAN", "program": "dft", "energy_above_hull_meV_per_atom": 0}, "notes_on_the_results": {"notes": ["By their coarse meshes of k-points, the list's energies can be several meV off.", "Spins are parallel out to 7.06 Å, and opposed in all of the Cr–Cr pairs at 7.55 Å and in all at 8.33 Å. The spins form alternating (001) layers, 7.3 Å apart.", "This is the lowest state found from eight collinear starts. The list's distances and energies, per Cr, are from rougher runs with fewer k-points, on the structure relaxed from parallel spins. With the full k-points, and relaxed only where that promised a gain, this state lies 4.0 meV per Cr below parallel spins. Relaxing this order promised next to no gain, so its structure is the one to which the parallel start relaxed. The list leaves out further states, from +16.5 up.", "Without a U, the gap in r²SCAN of a compound with moments on an open d shell can be several times too narrow."]}}